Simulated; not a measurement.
{"formula": "Ca3Pd3In", "space_group": "Cmcm", "property": "relaxed structure and formation energy", "method": {"name": "r²SCAN", "program": "dft", "known_error": "On alloys and other crystals with few anions or none in our tests, it missed measured formation enthalpies by 0.05 eV per atom and volumes by 1.5% on average. Its competing phases and elements may have used any of our builds. Put on one zero, their energies agreed within 0.13 meV per atom in nine of ten, but about one magnetic run in fifty ended in another state."}, "notes": ["A learned potential took the relaxation's first steps, and DFT finished it. No distortion of lower symmetry was looked for, except any that an order of spins or orbitals brings, so the crystal may be unstable against one.", "The hull is built from a list of measured and predicted phases of these elements, in the same method. Most of those were relaxed by a learned potential and then loosely by DFT, which in a few left the potential's cell as it was.", "In our tests the cohesive energies of 22 transition metals missed by 0.4 eV per atom on average, and a compound carries its elements' errors in proportion.", "The states at the Fermi level are averaged over about 0.1 eV.", "A label such as Ca1 counts that element's sites, in the structure's order.", "The formation energy is relative to fcc Ca, fcc Pd (ferromagnetic in r²SCAN, unlike the real metal; the moments lower that metal by about 10 meV per Pd atom) and tetragonal In.", "Our list of phases has no other structure of this formula, so none was compared."], "structure": {"cell": {"a": 4.376, "b": 10.672, "c": 13.948}, "sites": [["Ca", "4c", 0, 0.0178, 0.25], ["Ca", "8f", 0, 0.296, 0.106], ["Pd", "4c", 0, 0.7301, 0.25], ["Pd", "8f", 0, 0.4145, 0.5921], ["In", "4a", 0, 0, 0]], "relaxed_in": "r²SCAN", "before_relaxation": {"source": "a calculated one from the Alexandria database", "space_group": "Cmcm", "cell": {"a": 4.351, "b": 10.798, "c": 14.143}, "sites": [["Ca", "4c", 0, 0.0209, 0.25], ["Ca", "8f", 0, 0.2976, 0.1064], ["Pd", "4c", 0, 0.7351, 0.25], ["Pd", "8f", 0, 0.4122, 0.5932], ["In", "4a", 0, 0, 0]]}}, "values": {"formation_energy_eV_per_atom": -0.719, "energy_above_hull_meV_per_atom": 22, "cohesive_energy_eV_per_atom": 3.71, "band_gap_eV": 0.0, "states_at_fermi_level_per_eV_per_atom": 0.44, "unenhanced_sommerfeld_coefficient_mJ_per_K2_per_mol_of_atoms": 1.03, "density_g_per_cm3": 5.65, "volume_Å3_per_atom": 23.26, "magnetic_order": "none", "dimensions_of_bonding": 3, "is_polar": false, "nearest_neighbours_Å": {"Pd–Pd": 2.69, "Pd–In": 2.7, "Ca–Pd": 3.04}, "neighbours": {"Ca1": "7 Pd (1 at 3.07, 2 at 3.15 and 4 at 3.19 Å), 2 In at 3.49 Å and 6 Ca (2 at 3.58 and 4 at 3.80 Å)", "Ca2": "6 Pd at 3.04 to 3.14 Å, 3 In (2 at 3.42 and 1 at 3.49 Å) and 5 Ca (1 at 3.58, 2 at 3.80 and 2 at 3.81 Å)", "Pd1": "2 Pd at 2.69 Å (110° apart) and 7 Ca (4 at 3.05, 1 at 3.07 and 2 at 3.15 Å)", "Pd2": "2 Pd at 2.69 and 3.15 Å, 2 In at 2.70 Å and 6 Ca at 3.04 to 3.19 Å", "In": "4 Pd at 2.70 Å and 8 Ca (4 at 3.42 and 4 at 3.49 Å) [distorted icosahedron]"}, "lowest_mixture_of_other_formulas": [{"formula": "Ca2Pd2In", "space_group": "C2/c", "share_of_atoms": 0.714, "formation_energy_eV_per_atom": -0.768, "structure_is_from": "the Materials Project"}, {"formula": "CaPd", "space_group": "Cmcm", "share_of_atoms": 0.286, "formation_energy_eV_per_atom": -0.67, "structure_is_by_analogy": true}], "energy_above_that_mixture_meV_per_atom": 22}, "notes_on_the_results": {"notes": ["The relaxed crystal is itself among the listed phases, one from Alexandria.", "No lower state came from starting with parallel or opposed spins."]}, "run_times": {"relaxation_and_ground_state": ["The learned potential PET-MAD, first guess at the structure, which DFT may not use (14 atoms): 13 s on 4 vCPUs (AMD EPYC).", "r²SCAN single point, 3 runs (14 atoms): from 16 s (128 k-points, light settings) to 26 s (40 k-points, spin-polarised) on 4 vCPUs (AMD EPYC), summing to 60 s.", "r²SCAN single point, 9 runs: from 11 s (14 atoms, 120 k-points, spin-polarised, light settings) to 32 s (28 atoms, 64 k-points, spin-polarised, light settings) on 16 vCPUs (AMD EPYC), summing to 2.6 min.", "r²SCAN relaxation, 2 runs (14 atoms, 6 steps): 17 s (288 k-points) and 21 s (180 k-points) on 16 vCPUs (AMD EPYC).", "r²SCAN single point with band energies (14 atoms, 180 k-points, bands at 150 k-points): 21 s on 16 vCPUs (AMD EPYC).", "Together these used 63 vCPU-minutes."]}}